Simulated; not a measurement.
{"material": "amorphous Al₀.₉Ba₀.₁O₁.₀₅N₀.₂₆ on 4H-SiC", "family": "amorphous insulators on GaN and silicon carbide", "design": {"channel": "4H-SiC", "host": "Al", "guest": "Ba", "share": 0.1, "nitrogen": 0.2}, "what": "one cell of amorphous Al₀.₉Ba₀.₁O₁.₀₅N₀.₂₆", "formula": "Al48Ba5N14O56", "method": "Quenched from the melt with the learned potential PET-MAD, which also gave the vibrations, and relaxed with its cell in r²SCAN (our DFT code). The gap with vibrations is from one snapshot, so its difference from the gap at rest is noisy. A gap is at Γ. It passes over one filled level for every 20 anions, and up to as many empty ones that are spread over fewer than ten atoms. Our DFT code is version 0.2.0, and VASP is version 6.6.1, in our patched build r10. PET-MAD gives forces in two ways, as the gradient of its energy and by a quicker direct prediction, which needn't agree with it. This cell was quenched with the gradient, and the glasses in the method's own check against measurements with the direct forces. The optical permittivity is from r²SCAN in VASP.", "check_against_measurements": {"summary": "Barriers for holes were compared with 18 photoemission values from three groups, mostly of simple oxides on GaN. A change of insulator within one group's values was 0.63 eV off, against 1.03 eV for predicting no change, but among the metal oxides alone it was hardly better than predicting no change. Barriers for electrons failed the same check (1.6 eV off, no better than no change), and oxynitrides, the interface's own dipole and the other properties are unchecked.", "properties": {"barrier for holes": {"bar": "missed, with an error in a change of 0.63 eV, where 0.5 was allowed and predicting no change gives 1.03", "least_change_taken_as_resolved": "0.65 eV"}}, "failed": {"barrier for electrons": "an error in a change of 1.63 eV, against a bar of 0.50 and 1.60 for predicting no change"}}, "known_limit": "Against 12 measured cases on GaN and SiC, ten of this method's conduction edges were within about 0.8 eV, as often high as low. MgO's was about 3 eV too low, and that of an oxide of Al and Ti 1.5 eV too high. So a change in the barrier for electrons between insulators was no better than predicting none.", "caveats": ["By our own rule, a cell is partly crystallised if its cations' strongest Bragg peak is over half a perfect crystal's. Glassy ones have 0.15 to 0.4 of it, and some lie between.", "The hybrid's gaps of these glasses can miss those of real films by about 2 eV either way. Silica's is 9.9 eV against a measured 8.9 (Afanas'ev and Stesmans, 2000), and MgO's barriers on GaN are 2.3 eV for holes and 0.1 for electrons, against a measured 1.2 and 2.8 (Supardan and colleagues, 2019)."], "quench_ps": 13.8, "partly_crystallised": false, "density_g_cm3": 3.377, "optical_permittivity_zz": 3.106, "gap_ev": {"r2scan": 3.71, "hse06": 4.604, "dielectric_dependent_pbe0": 5.957, "dielectric_dependent_pbe0_with_vibrations": 5.718}, "cations": {"Al": {"anions_around": 4.292, "median_bond_angstrom": 1.827}, "Ba": {"anions_around": 6.6, "median_bond_angstrom": 2.783}}, "largest_force_left_ev_angstrom": 0.024, "structure_from_learned_potential": {"lattice_angstrom": [[11.547, 0.0, 0.0], [0.0, 11.547, 0.0], [0.0, 0.0, 11.547]], "sites_fractional": [["Ba", 0.9797, 0.2098, 0.709], ["O", 0.3274, 0.3842, 0.7876], ["N", 0.4963, 0.7702, 0.0552], ["O", 0.3123, 0.3584, 0.0401], ["O", 0.343, 0.6702, 0.724], ["O", 0.7457, 0.2112, 0.3587], ["O", 0.2508, 0.6062, 0.4322], ["Al", 0.9008, 0.5463, 0.6662], ["N", 0.847, 0.3005, 0.144], ["Ba", 0.8737, 0.4203, 0.386], ["O", 0.5368, 0.9479, 0.6498], ["N", 0.8453, 0.9658, 0.3132], ["N", 0.3837, 0.1551, 0.7125], ["N", 0.533, 0.5609, 0.8678], ["Al", 0.2752, 0.7963, 0.7659], ["O", 0.351, 0.37, 0.5367], ["Al", 0.5935, 0.4867, 0.217], ["Al", 0.5916, 0.413, 0.8722], ["Al", 0.3162, 0.2932, 0.6682], ["Al", 0.4921, 0.0777, 0.1876], ["O", 0.554, 0.5357, 0.3526], ["Al", 0.4807, 0.6143, 0.7127], ["Al", 0.8614, 0.9565, 0.7983], ["Al", 0.3309, 0.7247, 0.3898], ["Al", 0.4576, 0.3482, 0.1], ["Al", 0.806, 0.4465, 0.0832], ["Al", 0.2368, 0.036, 0.4208], ["O", 0.8963, 0.5461, 0.9913], ["O", 0.8002, 0.8979, 0.5551], ["Al", 0.2443, 0.2161, 0.076], ["Al", 0.3552, 0.2925, 0.9011], ["Al", 0.9245, 0.6918, 0.4491], ["Ba", 0.163, 0.5336, 0.8123], ["O", 0.0971, 0.6698, 0.0856], ["Al", 0.6808, 0.9921, 0.5959], ["Al", 0.4814, 0.7905, 0.2192], ["Al", 0.034, 0.7987, 0.7784], ["O", 0.0745, 0.8575, 0.2277], ["O", 0.8923, 0.1023, 0.5288], ["O", 0.4741, 0.0256, 0.0455], ["Al", 0.9797, 0.2114, 0.1571], ["O", 0.1684, 0.2848, 0.6205], ["Al", 0.7573, 0.8686, 0.413], ["N", 0.9288, 0.8427, 0.9086], ["Al", 0.1446, 0.8552, 0.5175], ["O", 0.578, 0.7378, 0.7391], ["Al", 0.2093, 0.3219, 0.4785], ["N", 0.2712, 0.1595, 0.9331], ["O", 0.9842, 0.1542, 0.3036], ["N", 0.4902, 0.7577, 0.3934], ["Al", 0.4035, 0.8982, 0.0032], ["Al", 0.4784, 0.9187, 0.4136], ["O", 0.9447, 0.4263, 0.7696], ["Al", 0.6463, 0.8348, 0.0203], ["Al", 0.4546, 0.6195, 0.0008], ["O", 0.6602, 0.8197, 0.2008], ["O", 0.9835, 0.0562, 0.1109], ["O", 0.3272, 0.7361, 0.2331], ["O", 0.1156, 0.2665, 0.1299], ["Al", 0.612, 0.2073, 0.438], ["O", 0.2577, 0.1956, 0.4042], ["O", 0.1663, 0.8181, 0.6624], ["Al", 0.6613, 0.6552, 0.8382], ["Al", 0.8626, 0.1092, 0.3829], ["O", 0.6075, 0.1309, 0.5662], ["O", 0.1911, 0.0283, 0.2667], ["O", 0.7718, 0.5767, 0.7725], ["O", 0.8924, 0.0759, 0.8916], ["Al", 0.7144, 0.2371, 0.205], ["Al", 0.3766, 0.2393, 0.3207], ["Ba", 0.6591, 0.1286, 0.907], ["O", 0.3922, 0.3875, 0.3184], ["O", 0.2647, 0.8737, 0.0737], ["O", 0.6284, 0.9507, 0.4346], ["O", 0.6531, 0.0963, 0.1767], ["Al", 0.0182, 0.7226, 0.2], ["O", 0.4815, 0.5068, 0.1112], ["O", 0.1097, 0.008, 0.5108], ["Al", 0.9487, 0.9585, 0.5539], ["O", 0.0179, 0.6351, 0.3244], ["Al", 0.2338, 0.8769, 0.2364], ["N", 0.9839, 0.5747, 0.5341], ["O", 0.623, 0.3544, 0.7394], ["Al", 0.5238, 0.8743, 0.7795], ["O", 0.6113, 0.9108, 0.8935], ["O", 0.3799, 0.2003, 0.1688], ["O", 0.7447, 0.0209, 0.7309], ["Al", 0.7366, 0.9646, 0.1994], ["O", 0.7313, 0.4064, 0.9471], ["Al", 0.8796, 0.7073, 0.9875], ["O", 0.5886, 0.3482, 0.4841], ["N", 0.255, 0.8614, 0.4066], ["Al", 0.4658, 0.0782, 0.6072], ["N", 0.737, 0.5385, 0.191], ["O", 0.7924, 0.4552, 0.5827], ["Al", 0.8416, 0.4778, 0.8646], ["O", 0.453, 0.9438, 0.2588], ["O", 0.1202, 0.4127, 0.3988], ["N", 0.5404, 0.5532, 0.5753], ["O", 0.5051, 0.3091, 0.9529], ["N", 0.7642, 0.7069, 0.3952], ["O", 0.5939, 0.3318, 0.182], ["O", 0.163, 0.7713, 0.8701], ["O", 0.9802, 0.6598, 0.7524], ["Al", 0.3306, 0.0645, 0.8282], ["Al", 0.0309, 0.0052, 0.2507], ["Al", 0.2081, 0.7418, 0.0137], ["Al", 0.7569, 0.6894, 0.2314], ["O", 0.3888, 0.0248, 0.4861], ["Al", 0.1083, 0.5589, 0.4419], ["O", 0.9775, 0.9326, 0.7034], ["N", 0.3717, 0.9075, 0.8364], ["Al", 0.9127, 0.9751, 0.004], ["O", 0.5064, 0.1622, 0.3374], ["O", 0.7251, 0.7134, 0.964], ["Ba", 0.2291, 0.5062, 0.192], ["Al", 0.6464, 0.4283, 0.6098], ["Al", 0.5957, 0.649, 0.449], ["O", 0.3037, 0.6259, 0.9897], ["O", 0.7685, 0.942, 0.0542], ["Al", 0.4655, 0.4437, 0.4543], ["O", 0.9963, 0.8229, 0.4835], ["O", 0.8776, 0.7341, 0.1444]]}, "structure_after_r2scan": {"lattice_angstrom": [[11.057, -0.087, -0.027], [-0.087, 11.599, 0.075], [-0.027, 0.075, 11.786]], "sites_fractional": [["Ba", 0.9562, 0.2062, 0.7123], ["O", 0.3152, 0.3769, 0.7785], ["N", 0.5084, 0.7763, 0.0505], ["O", 0.305, 0.3579, 0.0265], ["O", 0.3432, 0.6758, 0.7237], ["O", 0.7433, 0.2131, 0.3563], ["O", 0.2708, 0.5921, 0.4302], ["Al", 0.9066, 0.5416, 0.6687], ["N", 0.8468, 0.2996, 0.1427], ["Ba", 0.8684, 0.42, 0.3884], ["O", 0.5477, 0.9546, 0.6453], ["N", 0.853, 0.9592, 0.3174], ["N", 0.377, 0.1514, 0.708], ["N", 0.5312, 0.5638, 0.8666], ["Al", 0.2833, 0.8038, 0.7676], ["O", 0.3417, 0.3666, 0.5339], ["Al", 0.5828, 0.4825, 0.2221], ["Al", 0.5914, 0.4169, 0.8649], ["Al", 0.3045, 0.2868, 0.6621], ["Al", 0.4906, 0.0781, 0.1845], ["O", 0.5427, 0.5443, 0.3502], ["Al", 0.4842, 0.6181, 0.7097], ["Al", 0.8362, 0.9539, 0.8095], ["Al", 0.3352, 0.7233, 0.3892], ["Al", 0.4562, 0.3492, 0.0861], ["Al", 0.8041, 0.4441, 0.0856], ["Al", 0.2321, 0.0388, 0.4204], ["O", 0.9058, 0.5404, 0.998], ["O", 0.7852, 0.8884, 0.5595], ["Al", 0.2396, 0.2137, 0.0667], ["Al", 0.3482, 0.2902, 0.8924], ["Al", 0.9291, 0.686, 0.4566], ["Ba", 0.1686, 0.5384, 0.818], ["O", 0.0783, 0.6816, 0.0777], ["Al", 0.6977, 0.0166, 0.5885], ["Al", 0.49, 0.7929, 0.2204], ["Al", 0.029, 0.8034, 0.7867], ["O", 0.0794, 0.8567, 0.2301], ["O", 0.8647, 0.0881, 0.5288], ["O", 0.4865, 0.0265, 0.0423], ["Al", 0.9791, 0.2088, 0.1636], ["O", 0.1526, 0.2705, 0.6104], ["Al", 0.7491, 0.8637, 0.4158], ["N", 0.9351, 0.8415, 0.9196], ["Al", 0.1485, 0.8581, 0.5236], ["O", 0.5889, 0.7388, 0.7396], ["Al", 0.1979, 0.3138, 0.474], ["N", 0.2664, 0.1544, 0.9285], ["O", 0.9829, 0.1528, 0.3074], ["N", 0.4969, 0.7652, 0.3971], ["Al", 0.4092, 0.9009, 0.0032], ["Al", 0.4743, 0.9233, 0.4114], ["O", 0.9546, 0.4257, 0.7751], ["Al", 0.6647, 0.8322, 0.0066], ["Al", 0.4581, 0.6229, 0.0002], ["O", 0.659, 0.8151, 0.2221], ["O", 0.9849, 0.0558, 0.1172], ["O", 0.3303, 0.7365, 0.2345], ["O", 0.118, 0.2693, 0.1343], ["Al", 0.6032, 0.2142, 0.4311], ["O", 0.2499, 0.1955, 0.3979], ["O", 0.1738, 0.8401, 0.6683], ["Al", 0.6704, 0.6538, 0.8396], ["Al", 0.8563, 0.1044, 0.3829], ["O", 0.6044, 0.1427, 0.5589], ["O", 0.1935, 0.028, 0.2702], ["O", 0.7749, 0.5685, 0.7742], ["O", 0.8861, 0.0707, 0.9003], ["Al", 0.7121, 0.2359, 0.2055], ["Al", 0.3666, 0.2406, 0.3077], ["Ba", 0.6624, 0.1409, 0.9102], ["O", 0.3856, 0.3879, 0.3127], ["O", 0.2673, 0.8768, 0.0743], ["O", 0.6303, 0.9669, 0.421], ["O", 0.6574, 0.0928, 0.1803], ["Al", 0.0194, 0.7237, 0.2083], ["O", 0.4777, 0.5063, 0.1072], ["O", 0.1005, 0.0072, 0.509], ["Al", 0.9399, 0.9491, 0.5619], ["O", 0.0273, 0.6347, 0.3294], ["Al", 0.2448, 0.8813, 0.2399], ["N", 0.9942, 0.5696, 0.5384], ["O", 0.6124, 0.3564, 0.7349], ["Al", 0.5464, 0.8797, 0.7722], ["O", 0.6659, 0.9071, 0.8703], ["O", 0.3764, 0.2005, 0.1585], ["O", 0.7539, 0.0532, 0.7241], ["Al", 0.7364, 0.958, 0.2065], ["O", 0.7325, 0.4048, 0.9457], ["Al", 0.9014, 0.7028, 0.0036], ["O", 0.5843, 0.3559, 0.4748], ["N", 0.2569, 0.8586, 0.4094], ["Al", 0.4651, 0.0787, 0.6054], ["N", 0.7349, 0.5329, 0.1958], ["O", 0.7957, 0.4485, 0.5874], ["Al", 0.852, 0.4784, 0.8703], ["O", 0.4413, 0.944, 0.2542], ["O", 0.1146, 0.4101, 0.3933], ["N", 0.5373, 0.5545, 0.5739], ["O", 0.5036, 0.3111, 0.9448], ["N", 0.7659, 0.6997, 0.4023], ["O", 0.5889, 0.3303, 0.177], ["O", 0.1692, 0.7777, 0.8705], ["O", 0.9851, 0.6618, 0.7524], ["Al", 0.3302, 0.0629, 0.8257], ["Al", 0.0254, 0.9999, 0.2568], ["Al", 0.2039, 0.7489, 0.0137], ["Al", 0.7535, 0.6822, 0.2416], ["O", 0.386, 0.0283, 0.4851], ["Al", 0.118, 0.5529, 0.4429], ["O", 0.9587, 0.9265, 0.7119], ["N", 0.3911, 0.9113, 0.8391], ["Al", 0.9199, 0.9721, 0.0081], ["O", 0.4995, 0.1635, 0.3288], ["O", 0.7368, 0.7037, 0.966], ["Ba", 0.2218, 0.5, 0.1858], ["Al", 0.6408, 0.4268, 0.6059], ["Al", 0.5956, 0.6496, 0.4513], ["O", 0.3005, 0.6317, 0.9973], ["O", 0.771, 0.9342, 0.0654], ["Al", 0.4506, 0.4507, 0.4504], ["O", 0.9951, 0.817, 0.4964], ["O", 0.8735, 0.7311, 0.1552]]}, "run_times": ["r²SCAN and HSE06 on the channel's crystal in our DFT code (8 atoms): 8 s on 16 vCPUs (Intel Xeon).", "melt and quench of the insulator on the channel with PET-MAD, 10 runs (295 atoms): 1,036 to 1,974 s each on 16 vCPUs (AMD EPYC, Intel Xeon).", "r²SCAN relaxation of the stack in our DFT code, 10 runs (391 atoms): 202 to 353 s each on 16 vCPUs (AMD EPYC, Intel Xeon).", "melt, quench and vibrations of the glass with PET-MAD, on its energy's gradient, 6 runs (123 atoms): 2,345 to 4,300 s each on 4 vCPUs (AMD EPYC, Intel Xeon).", "r²SCAN relaxation of the glass in our DFT code, 6 runs (123 atoms): 107 to 914 s each on 16 vCPUs (AMD EPYC, Intel Xeon).", "levels of the glass in our DFT code, once with HSE06 and twice with dielectric-dependent PBE0, 6 runs (123 atoms): 154 to 340 s each on 16 vCPUs (AMD EPYC, Intel Xeon)."]}